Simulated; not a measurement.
{"formula": "K2Li(NH2)3", "space_group": "P4_2/m", "property": "refractive index and optical absorption", "method": {"name": "r²SCAN by independent particles, moved to HSE06's gap, without excitons, local fields, phonons or spin–orbit coupling", "program": "dft", "known_error": "In our tests on 54 crystals with direct gaps over 1.2 eV, it missed the refractive index measured below the gap by 3% on average, while Abbe numbers were about a quarter too high, and absorption near the edge was often only half the measured."}, "notes": ["The onsets share the error of HSE06's gap. In our tests on 150 semiconductors to which it gave 1 to 4 eV, HSE06 missed the measured gap by 0.3 eV on average, and was up to about 1 eV too narrow in ionic ones.", "The remaining notes are on the crystal's structure and ground state.", "The gap in r²SCAN is typically 20 to 30% too narrow, by our tests."], "values": {"refractive_index_at_long_wavelengths": 1.58, "electronic_permittivity": 2.5, "refractive_index_at_589_nm": 1.61, "refractive_index_at_589_nm_by_polarisation": {"across c": 1.61, "along c": 1.59}, "birefringence_at_long_wavelengths": 0.016, "birefringence_at_589_nm": 0.02, "abbe_number": 31, "onset_of_direct_absorption_at_1_per_μm_eV": 3.79, "onset_above_band_gap_eV": 0.17, "onset_of_direct_absorption_at_10_per_μm_eV": 6.1, "direct_absorption_at_589_nm_per_μm": 0, "efficiency_of_an_ideal_solar_cell_0.5_μm_thick_by_direct_absorption_percent": 0.3}, "structure": {"cell": {"a": 6.843, "c": 11.667}, "sites": [["K", "2a", 0, 0, 0], ["K", "2f", 0.5, 0.5, 0.25], ["K", "4i", 0, 0.5, 0.1531], ["Li", "4j", 0.3613, 0.3503, 0], ["N", "4j", 0.2979, 0.6457, 0], ["N", "8k", 0.1968, 0.7157, 0.3511], ["H", "8k", 0.0648, 0.6563, 0.3731], ["H", "8k", 0.1585, 0.8181, 0.2913], ["H", "8k", 0.2635, 0.3231, 0.4319]], "relaxed_in": "r²SCAN", "starting_structure": "a measured one from the Crystallography Open Database"}, "ground_state": {"method": "r²SCAN", "program": "dft", "energy_above_hull_meV_per_atom": 2, "magnetic_order": "none"}, "notes_on_the_results": {"notes": ["Every transition is moved up by 0.92 eV, which makes the least direct gap 3.71 eV, as in HSE06. The band gap in HSE06 is 3.62 eV, and without phonons nothing is absorbed between the two.", "The transition across r²SCAN's least direct gap, at Γ, is forbidden or nearly so: its Kane energy 2|p|²/m is under 0.01 eV. The first transition at that point whose mean Kane energy is 1 eV or more lies 1.98 eV higher.", "Some polarisation reaches 1 per μm at 3.77 eV, and at 3.85 eV all of them do, a spread of 0.08 eV. By axis, it is first reached at 3.77 eV across c and 3.85 eV along c.", "Up to 11 eV, the mean ε₂, smoothed, has peaks of 0.49 at 4.7 eV, 1.9 at 7.5 eV and 2.2 at 8.6 eV."]}, "run_times": {"this_property": ["HSE06 single point with band energies (48 atoms, 18 k-points, bands at 4 k-points): 34 s on 16 vCPUs (AMD EPYC).", "r²SCAN single point with independent-particle optics, 2 runs (48 atoms, 36 k-points): 11 s (1 k-point for the optics, 70 empty bands) and 2.2 min (126 empty bands) on 16 vCPUs (AMD EPYC).", "Together these used 47 vCPU-minutes."]}}